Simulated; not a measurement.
{"formula": "ZrRh3B", "space_group": "Pm-3m", "property": "plasma frequency and Fermi velocity", "method": {"name": "r²SCAN", "program": "The DFT code and BoltzTraP2 26.3.1", "known_error": "In our tests on 28 metals, its plasma frequencies missed the measured ones by 13% in the median and were mostly too high, most of all in the magnets Fe and FeSn, at 1.7 and 2.6 times the measured."}, "caution": "Some of these results are doubtful; see the notes after them.", "values": {"plasma_frequency_eV": null, "rms_fermi_velocity_1e5_m_per_s": null, "resistivity_times_mean_free_path_1e-16_ohm_m2": null}, "structure": {"cell": {"a": 4.11}, "sites": [["Zr", "1a", 0, 0, 0], ["Rh", "3c", 0, 0.5, 0.5], ["B", "1b", 0.5, 0.5, 0.5]], "relaxed_in": "r²SCAN", "starting_structure": "a calculated one from the Materials Project"}, "ground_state": {"method": "r²SCAN", "program": "dft", "energy_above_hull_meV_per_atom": 36, "magnetic_order": "none"}, "notes_on_the_results": {"notes": ["BoltzTraP2 interpolated the bands from 280 irreducible k-points. The sums over the Fermi surface are at 300 K, without spin–orbit coupling. The plasma frequency is Drude's, unscreened. All electrons are taken to have one mean free path λ, which isn't calculated. Correlations that make electrons heavier are left out. The figures below failed a check, so they are only a guide, and aren't given as values.", "The plasma frequency is 0.98 eV in all directions. The root-mean-square velocity is 5.58 × 10⁵ m/s.", "The resistivity times λ is 289 × 10⁻¹⁶ Ω m² in all directions.", "With under 0.02 states per eV and atom at the Fermi level the sums are unsure, since the k-meshes may miss or misjudge such small pockets of carriers."]}, "run_times": {"this_property": ["r²SCAN single point with band energies, 5 runs (5 atoms, 686 k-points): from 5 s (bands at 56 k-points) to 9 s (bands at 320 k-points) on 4 vCPUs, summing to 38 s.", "BoltzTraP2, band interpolation and Boltzmann transport, 3 runs (5 atoms, 4 bands): from 3 s (56 irreducible k-points) to 3 s (280 irreducible k-points) on 4 vCPUs (Intel Xeon), summing to 9 s.", "Together these used 3.1 vCPU-minutes."]}}